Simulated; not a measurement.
{"material": "perovskite CaTiO₃ with 1 Mg for Ca in 8 formula units, stress-free", "wanted": "its permittivity, soft modes and gap, as a capacitor's dielectric", "series": ["perovskite ATiO₃ with 1 Mg for A in 8 formula units, stress-free: A changes", "perovskite CaTiO₃ with 1 M for Ca in 8 formula units, stress-free: M changes"], "method": "Plane-wave PAW DFT in VASP 6.6.1 (a patched build, r10), at 0 K and without spin, in a neutral periodic cell, Ca₇MgTi₈O₂₄. It has a cutoff of 600 eV, mostly the GW potentials, a correction for Pulay stress, and 8 k-points, moved a quarter of a step off Γ. The learned potential PET-MAD searched for distortions from 34 shaken starts, and PBEsol relaxed its lowest 3 minima and went on from the lowest. Each functional relaxed the atoms and the lattice itself, and went on downhill wherever a vibration at Γ was unstable, alone or with a strain, whose stiffness was taken from the learned potential. So only distortions with this cell's period were tried. Force constants are by central differences: along all 117 directions in PBEsol, and along the soft and polar ones (17 in r²SCAN+rVV10 and 21 in the LDA) in the others, with PBEsol's between the rest. Optical permittivities and Born charges are by perturbation theory, which VASP doesn't have for meta-GGAs. So each permittivity that is labelled r²SCAN+rVV10 has that functional's structure and forces, but PBEsol's optical part and Born charges on that structure. For fields of 1 MV/cm, the atoms are relaxed at fixed strain under the field's forces on their zero-field Born charges, with the symmetry that the field leaves. Gaps are on a finer mesh through Γ. A hybrid's is for the r²SCAN+rVV10 structure, as PBEsol's gap there plus the hybrid's change from it on a coarse mesh. The dielectric-dependent hybrid is PBE0 with its share of exact exchange set to 1 over PBEsol's mean optical permittivity there.", "definitions": "Permittivities are relative and at fixed strain, for one domain with classical ions at 0 K, and have no part from moving walls, hopping defects or carriers. a, b and c are the conventional axes of the ideal perovskite structure, as this cell deforms them. Where it shears them, values along a, b and c are along the three perpendicular directions that lie nearest to them. A mean is a third of the trace. A numerical range is for every force constant being 0.1 eV/Å² stiffer or softer, and a permittivity is given as over a value where a direction that carries a dipole is too flat to resolve. The permittivity between two fields is the change in electric displacement over the change in field, each applied to the relaxed cell. An axis's soft mode is the lowest transverse vibration that gives at least a tenth of the ions' permittivity along it, or else the one that gives most. Where several give about a tenth, a slight change in the forces can change which that is. A negative frequency is an imaginary one. A polar distortion is one that allows a polarisation which the ions on their ideal sites wouldn't, and may be only a dopant's off-centring. Shifts are from the nearest ideal sites, less the anions' mean shift. Their polarisation has no part from the electrons, and includes that of the atoms that move around a dopant or vacancy, which isn't ferroelectricity. Space groups hold within 0.012 Å, and coordinations are Hoppe's effective ones. A cell's framework is the bonds of the cations on Ti's sites, up to 1.3 times each one's mean length. The cell counts as its phase while it keeps most of the ideal framework's bonds, gains few others, and keeps roughly its shape, so it may be tilted, distorted, or rebuilt around a dopant.", "known_errors": ["Against measurements, where the first method is judged by marks that were set beforehand. In these checks alone, a cell with any polar distortion counts as having a 1/ε of 0, since none of the measured crystals is ferroelectric.", "1/ε of titanates and KTaO₃ at room temperature, in r²SCAN+rVV10, PBEsol and the LDA: 5 values are off by a mean 46%, 61% and 32%, or with signs −43%, −61% and −12% (mark 20%). That misses. Scored again afterwards, with each polar cell's own permittivity: 5 values are off by a mean 36%, 42% and 32%, or with signs −33%, −41% and −12%.", "1/ε of rutile, titanates and BaZrO₃ under 50 K, in r²SCAN+rVV10, PBEsol and the LDA: 6 values are off by a mean 32%, 49% and 31%, or with signs −27%, −49% and −2.7% (mark 20%). That misses.", "1/ε between undoped oxides or their axes, in r²SCAN+rVV10, PBEsol and the LDA: 20 changes are off by 23%, 24% and 26% of their mean size (mark 50%); the sign is right in 20, 20 and 20 of 20 (mark 80%). That passes. Scored again afterwards, with each polar cell's own permittivity: 20 changes are off by 24%, 26% and 26% of their mean size; the sign is right in 20, 19 and 20 of 20.", "1/ε with doping or alloying, in rutile, perovskites and MgO, where Al in rutile has only a sign, in r²SCAN+rVV10, PBEsol and the LDA: 7 changes are off by 132%, 122% and 136% of their mean size (mark 50%); the sign is right in 8, 5 and 7 of 10 (mark 80%). That misses. Scored again afterwards, with each polar cell's own permittivity: 7 changes are off by 62%, 72% and 63% of their mean size; the sign is right in 8, 6 and 7 of 10.", "Whether a crystal, alloy or strained film is ferroelectric when cold, in r²SCAN+rVV10, PBEsol and the LDA: it's right in 17, 15 and 17 of 19 (mark 80%). That passes.", "SrTiO₃'s permittivity between ±1 MV/cm at room temperature, from a fit that is probably extrapolated, and which of two directions in rutile a field lowers more, in r²SCAN+rVV10, PBEsol and the LDA: 1 value is off by 39%, 54% and 17%, or with signs 39%, 54% and 17% (mark 30%); the sign is right in 1, 1 and 1 of 1 (mark 100%). That misses.", "Undoped oxides' soft modes at room temperature, in r²SCAN+rVV10, PBEsol and the LDA: 11 values are off by a mean 17%, 27% and 15%, or with signs −14%, −27% and −9% (mark 15%). That misses.", "Undoped oxides' lattice constants at room temperature, in r²SCAN+rVV10, PBEsol and the LDA: 12 values are off by a mean 0.2%, 0.3% and 1.2%, or with signs −0.2%, −0.3% and −1.2% (mark 0.5%). That passes.", "Undoped oxides' optical permittivity, which for the first method is PBEsol's on its structure, in r²SCAN+rVV10, PBEsol and the LDA: 7 values are off by a mean 15%, 16% and 15%, or with signs 15%, 16% and 15% (mark 10%). That misses.", "Undoped oxides' gaps, mostly optical ones, in HSE06, the dielectric-dependent hybrid, r²SCAN+rVV10, PBEsol and the LDA: 18 values are off by a mean 8%, 6%, 29%, 42% and 40%, or with signs −2.6%, 3.0%, −29%, −42% and −40% (mark 10%); 11 changes are off by 38%, 20%, 38%, 48% and 43% of their mean size (mark 50%); the sign is right in 10, 11, 10, 9 and 10 of 11 (mark 80%). That passes.", "Undoped CaTiO₃'s permittivity in r²SCAN+rVV10 is about 290 to 590 along its axes, against a measured 170 at room temperature (quoted by Železný and others).", "A ferroelectric cell's permittivity is that of one frozen domain. So a dopant or strain that makes it more polar can lower it here, and yet raise it at room temperature, by bringing the Curie point nearer. No such permittivity has a check against measurements.", "A finer k-mesh moved a soft mode's force constant by up to 0.1 eV/Å² in rutile, anatase and SrTiO₃, which is about 3% of a permittivity of 100, and 30% of one of 1,000. Equivalent axes can differ by as much. Four cases were repeated whole on finer meshes, which moved their gaps by under 1%.", "In the first 63 repeats in Quantum ESPRESSO, with other potentials, PBEsol's 1/ε differed by a median 3%. Soft crystals differed more: KTaO₃'s permittivity was about 330 here and 2,500 there, and BaO's 109 and 75.", "A doped cell is one arrangement, and not an average over them. So the arrangement, and the cell's shape, can decide the sign of a change, and of a trend with the share.", "The learned potential slightly favours polar forms. Of the first 135 cells that were searched again from another seed, two ended lower, by 1 and 4 meV per formula unit. "], "doubts": ["Some of these results are doubtful; see the notes after them."], "static_permittivity_along_a_b_c": {"r²SCAN+rVV10": [209, 177, 75.9], "PBEsol": [236, 207, 69.5], "LDA": [153, 136, 115]}, "mean_static_permittivity": {"r²SCAN+rVV10": 154, "PBEsol": 171, "LDA": 135}, "principal_static_permittivities": {"r²SCAN+rVV10": [75.9, 177, 209], "PBEsol": [69.5, 207, 236], "LDA": [113, 138, 153]}, "optical_permittivity_along_a_b_c": {"PBEsol on the r²SCAN+rVV10 structure": [6.19, 6.27, 5.98], "PBEsol": [6.17, 6.25, 5.93], "LDA": [6.25, 6.34, 6.18]}, "along a (the most polarisable axis in PBEsol)": {"static_permittivity's_numerical_range": {"r²SCAN+rVV10": [188, 237], "PBEsol": [209, 276], "LDA": [141, 169]}, "permittivity_between_fields_of_±1_MV_per_cm": {"r²SCAN+rVV10": 155, "PBEsol": 160, "LDA": 129}, "polarisation_gained_in_each_field_uC_per_cm2": {"r²SCAN+rVV10": [13.61, 13.61], "PBEsol": [14.11, 14.11], "LDA": [11.29, 11.29]}, "energy_stored_in_each_field_J_per_cm3": {"r²SCAN+rVV10": [5.93, 5.93], "PBEsol": [5.99, 5.99], "LDA": [5.21, 5.21]}}, "soft_mode_along_a_b_c_per_cm": {"r²SCAN+rVV10": [79, 97, 141], "PBEsol": [71, 93, 139], "LDA": [79, 121, 96]}, "its_share_of_the_ions'_permittivity": {"r²SCAN+rVV10": [0.54, 0.24, 0.25], "PBEsol": [0.52, 0.2, 0.18], "LDA": [0.31, 0.3, 0.1]}, "the_cell's_lowest_and_highest_optical_vibration_per_cm": {"PBEsol": [71, 800]}, "gap_eV": {"r²SCAN+rVV10": 2.81, "PBEsol": 2.43, "LDA": 2.42, "HSE06": 3.97, "dielectric-dependent hybrid": 3.9}, "dielectric-dependent_hybrid's_share_of_exact_exchange": 0.163, "space_group": {"r²SCAN+rVV10": "Pm, with a polar distortion", "PBEsol": "Pm, with a polar distortion", "LDA": "Pm, with a polar distortion"}, "a_b_c_A": {"r²SCAN+rVV10": [3.795, 3.785, 3.806], "PBEsol": [3.787, 3.782, 3.807], "LDA": [3.751, 3.751, 3.756]}, "angles_deg": {"r²SCAN+rVV10": [88.9, 90.0, 90.0], "PBEsol": [88.8, 90.0, 90.0], "LDA": [88.7, 90.0, 90.0]}, "volume_per_formula_unit_A3": {"r²SCAN+rVV10": 54.67, "PBEsol": 54.51, "LDA": 52.85}, "mean_polar_shift_of_Ti_along_a_b_c_A": {"r²SCAN+rVV10": [0.0, -0.001, 0.078], "PBEsol": [0.0, -0.004, 0.085], "LDA": [0.0, 0.001, 0.049]}, "polarisation_of_the_ions'_shifts_by_formal_charges_uC_per_cm2": {"r²SCAN+rVV10": 12.5, "PBEsol": 13.5, "LDA": 8.2}, "mean_angle_at_the_anions_that_join_octahedra_deg": {"r²SCAN+rVV10": 151.8, "PBEsol": 151.4, "LDA": 150.9}, "what_explains_them_in_r²SCAN+rVV10": {"by_element": {"Ca": {"mean_bond_A": 2.443, "shortest_bond_A": 2.286, "coordination": 7.6, "largest_shift_A": 0.29, "mean_PBEsol_born_charge_along_a_b_c_e": [2.42, 2.42, 2.46]}, "Mg": {"mean_bond_A": 2.123, "shortest_bond_A": 2.029, "coordination": 4.1, "largest_shift_A": 0.11, "mean_PBEsol_born_charge_along_a_b_c_e": [2.25, 2.42, 2.11]}, "Ti": {"mean_bond_A": 1.95, "shortest_bond_A": 1.875, "coordination": 5.9, "largest_shift_A": 0.11, "mean_PBEsol_born_charge_along_a_b_c_e": [6.81, 6.92, 6.39]}, "O": {"largest_shift_A": 0.65, "mean_PBEsol_born_charge_along_a_b_c_e": [-3.07, -3.11, -2.93]}}, "framework's_bonds": {"ideal": 48, "lost": 0, "new": 0}, "valence_edge": {"over_the_mean_potential_at_the_oxygen_cores_eV": 121.96, "elements'_shares": {"O": 0.96}}, "conduction_edge": {"over_the_mean_potential_at_the_oxygen_cores_eV": 124.77, "elements'_shares": {"Ti": 0.94, "O": 0.05}}}, "changes": {"from": "perovskite CaTiO₃, stress-free", "1000 over the mean static permittivity": {"r²SCAN+rVV10": 4.5, "PBEsol": 5.7, "LDA": 2.2, "methods_agree_on_the_sign": "yes", "note": "In PBEsol this change is only an estimate, since a direction in the cell that it's compared with is too flat to resolve. With a force constant of 0.02 eV/Å² there, 1000 over that cell's permittivity is 0.2, but it could be from 0 to 0.9."}, "the permittivity between fields of ±1 MV/cm along the most polarisable axis": {"r²SCAN+rVV10": -36.0, "PBEsol": -48.0, "LDA": -20.0, "methods_agree_on_the_sign": "yes"}, "the gap, in eV": {"r²SCAN+rVV10": -0.03, "PBEsol": 0.0, "LDA": 0.0, "HSE06": 0.0, "dielectric-dependent hybrid": 0.04, "methods_agree_on_the_sign": "no"}}, "r²SCAN+rVV10_structure": {"cell_A": [[7.59, 0.0, 0.0], [0.0, 7.57, 0.07], [0.0, 0.07, 7.612]], "fractional_positions": {"Ca": "0.0000 0.9734 0.9866; 0.0000 0.4776 0.9727; 0.0000 0.4787 0.4788; 0.5000 0.0253 0.0216; 0.5000 0.0185 0.5289; 0.5000 0.5152 0.0313; 0.5000 0.5291 0.5133", "Mg": "0.0000 0.9857 0.4983", "Ti": "0.2459 0.2442 0.2571; 0.2512 0.2496 0.7549; 0.2504 0.7557 0.2592; 0.2496 0.7495 0.7556; 0.7541 0.2442 0.2571; 0.7488 0.2496 0.7549; 0.7496 0.7557 0.2592; 0.7504 0.7495 0.7556", "O": "0.2922 0.2936 0.9940; 0.0000 0.2902 0.2117; 0.2264 0.0016 0.1930; 0.1940 0.1858 0.4958; 0.0000 0.2189 0.7988; 0.2956 0.9988 0.7912; 0.2018 0.7075 0.9967; 0.0000 0.7545 0.3143; 0.2754 0.4999 0.2941; 0.2986 0.7914 0.4975; 0.0000 0.8140 0.7061; 0.2071 0.4996 0.7016; 0.7078 0.2936 0.9940; 0.5000 0.2164 0.2847; 0.7736 0.0016 0.1930; 0.8060 0.1858 0.4958; 0.5000 0.2799 0.6900; 0.7044 0.9988 0.7912; 0.7982 0.7075 0.9967; 0.5000 0.7705 0.2000; 0.7246 0.4999 0.2941; 0.7014 0.7914 0.4975; 0.5000 0.6981 0.7815; 0.7929 0.4996 0.7016"}}, "notes_on_the_results": {"doubts": ["In r²SCAN+rVV10, PBEsol and the LDA the cell is polar, so its permittivity may be a frozen ferroelectric's, and far from that at room temperature."]}, "run_times": ["a search with the learned potential PET-MAD (40 atoms): 295 s on 16 vCPUs (AMD EPYC).", "PBEsol relaxation in VASP, 4 runs (40 atoms): 267 to 357 s each on 32 vCPUs (AMD EPYC, Intel Xeon).", "PBEsol forces on displaced atoms in VASP, 8 runs (40 atoms): 1,472 to 2,145 s each on 32 vCPUs (AMD EPYC).", "r²SCAN+rVV10 relaxation in VASP (40 atoms): 996 s on 32 vCPUs (AMD EPYC).", "PBEsol permittivity and Born charges by perturbation theory in VASP, 2 runs (40 atoms): 1,839 to 2,728 s each on 32 vCPUs (AMD EPYC, Intel Xeon).", "r²SCAN+rVV10 forces on displaced atoms in VASP, 5 runs (40 atoms): 657 to 1,492 s each on 32 vCPUs (AMD EPYC, Intel Xeon).", "r²SCAN+rVV10 relaxation under constant forces in VASP, 2 runs (40 atoms): 1,324 to 1,786 s each on 32 vCPUs (AMD EPYC).", "r²SCAN+rVV10 levels on a fine mesh in VASP (40 atoms): 609 s on 32 vCPUs (Intel Xeon).", "PBEsol relaxation under constant forces in VASP (40 atoms): 665 s on 32 vCPUs (AMD EPYC).", "PBEsol levels on a fine mesh in VASP, 2 runs (40 atoms): 446 to 573 s each on 32 vCPUs (AMD EPYC).", "LDA relaxation in VASP (40 atoms): 291 s on 32 vCPUs (Intel Xeon).", "LDA forces on displaced atoms in VASP, 3 runs (40 atoms): 471 to 1,311 s each on 32 vCPUs (AMD EPYC).", "LDA permittivity and Born charges by perturbation theory in VASP (40 atoms): 1,177 s on 32 vCPUs (AMD EPYC).", "LDA relaxation under constant forces in VASP (40 atoms): 518 s on 32 vCPUs (AMD EPYC).", "LDA levels on a fine mesh in VASP (40 atoms): 457 s on 32 vCPUs (AMD EPYC).", "HSE06 single point in VASP (40 atoms): 698 s on 32 vCPUs (Intel Xeon).", "dielectric-dependent hybrid single point in VASP (40 atoms): 959 s on 32 vCPUs (AMD EPYC)."]}